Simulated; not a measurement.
{"material": "amorphous As₂₁Ge₁₅Te₄₉Se₁₅", "nominal_atomic_percent": {"As": 21.0, "Ge": 15.0, "Se": 15.0, "Te": 49.0}, "how_its_cells_were_made": "A learned potential (a NEP) cooled 6 melts of about 100 atoms (starting temperature 1200 K) at 0.7 K/ps, under 0.3 GPa, and another, PET-MAD, annealed them. VASP, in r²SCAN+rVV10 without spin, then relaxed each glass's atoms and volume at 0 K. The melts were cooled under a load, which was chosen to bring six trial glasses near their measured densities. So fast a quench leaves more disorder than a real glass has, and the composition may really crystallise or unmix.", "cell": "Number 1 of 6. One cell's values scatter about the glass's.", "atoms_in_the_cell": {"As": 20, "Ge": 15, "Se": 15, "Te": 48}, "structure": {"method": "A learned potential's quench, last relaxed in r²SCAN+rVV10 by our DFT code.", "cubic_cell_side_angstrom": 14.762, "positions_angstrom": {"As": [[1.4, 6.12, 11.17], [8.09, 5.9, 7.35], [13.81, 9.41, 0.68], [13.33, 5.28, 5.31], [9.81, 5.09, 0.11], [14.06, 11.23, 6.48], [11.01, 7.74, 4.22], [11.74, 6.44, 1.1], [10.18, 7.02, 8.05], [8.34, 10.71, 13.53], [9.65, 2.37, 9.14], [11.13, 3.17, 2.82], [13.76, 3.89, 12.81], [10.22, 8.79, 6.33], [1.72, 10.51, 3.95], [3.51, 1.63, 8.31], [1.86, 0.08, 9.44], [1.42, 9.92, 6.4], [1.18, 13.83, 7.28], [0.11, 1.88, 9.38]], "Ge": [[9.22, 4.69, 5.57], [12.68, 12.62, 1.59], [6.74, 10.6, 0.68], [4.97, 12.04, 12.85], [3.13, 9.41, 10.87], [2.72, 2.77, 13.86], [7.57, 3.13, 4.55], [12.37, 13.83, 10.29], [14.69, 12.24, 13.31], [6.74, 0.69, 7.12], [14.56, 1.74, 11.85], [11.87, 11.4, 3.64], [6.37, 0.13, 3.13], [12.48, 1.11, 2.69], [4.84, 8.07, 3.16]], "Se": [[11.11, 14.37, 1.44], [9.1, 1.06, 7.2], [2.67, 5.06, 9.37], [4.5, 11.09, 0.22], [8.56, 1.19, 3.66], [5.74, 2.48, 5.94], [13.91, 5.19, 10.79], [5.44, 0.34, 9.08], [1.01, 10.18, 14.35], [1.84, 0.85, 12.75], [10.45, 2.81, 0.54], [9.3, 6.14, 3.63], [13.35, 9.83, 4.66], [6.76, 10.95, 11.73], [12.91, 0.74, 8.66]], "Te": [[8.8, 8.09, 13.43], [7.87, 12.72, 2.0], [4.87, 9.04, 8.95], [0.4, 13.53, 1.16], [4.58, 3.51, 12.25], [10.15, 4.88, 12.29], [5.42, 6.6, 5.19], [8.34, 11.81, 7.08], [13.99, 6.78, 7.42], [4.33, 10.47, 3.98], [7.7, 4.21, 9.36], [12.64, 0.16, 12.63], [5.92, 7.19, 10.8], [2.03, 6.61, 7.42], [14.12, 11.86, 10.18], [11.12, 13.16, 5.4], [2.82, 12.01, 11.41], [8.96, 0.71, 11.11], [5.56, 14.55, 13.34], [13.28, 4.56, 2.11], [4.0, 7.74, 12.77], [3.36, 2.03, 1.52], [12.54, 10.34, 8.43], [10.03, 9.79, 2.78], [13.39, 14.68, 4.8], [0.73, 8.49, 10.18], [10.02, 12.96, 9.82], [2.77, 0.7, 5.95], [7.61, 9.25, 6.1], [2.87, 11.81, 7.44], [12.15, 11.24, 14.2], [9.02, 8.88, 9.46], [5.61, 5.46, 13.91], [2.57, 4.85, 5.27], [7.0, 8.21, 1.68], [13.25, 7.33, 13.92], [8.04, 3.11, 12.47], [3.03, 7.14, 1.56], [0.98, 8.08, 3.15], [0.28, 3.25, 5.57], [6.37, 13.28, 5.66], [8.06, 13.95, 14.21], [14.53, 1.51, 1.09], [1.04, 4.7, 14.25], [6.08, 2.21, 1.13], [10.78, 8.67, 11.6], [6.06, 4.53, 2.93], [11.5, 3.68, 6.38]]}}, "density": {"method": "The volume that VASP's r²SCAN+rVV10 gave after the learned potential's quench.", "known_error": "It was about 4% under the measured density in 32 chalcogenide glasses and films.", "g_per_cm3": 5.11}, "thermal_conductivity": {"method": "Calculated by the harmonic theory of Allen and Feldman, in r²SCAN+rVV10 without spin, by our plane-wave PAW DFT code. That relaxed the cell's atoms again at its volume, to 0.003 eV/Å, and found its force constants by perturbation theory, at 300 eV and Γ. They were interpolated to 4×4×4 wavevectors. The long-ranged forces of the Born charges are left out in this cell, where the filled and empty levels at that k-point, which may be a defect's, lie within 0.5 eV, and the levels there are smeared by 0.05 eV. A mode's diffusivity sums its couplings to the others by the heat flux, and we gave that sum's delta function a Gaussian's standard deviation of 0.32 meV, which is four spacings of the lower half of the modes. The modes have Bose–Einstein statistics, and the structure is frozen at every temperature. Anharmonicity, the long free paths of sound waves, any electrons' heat and a film's interfaces are left out.", "known_error": "It usually reads low, and it failed its check on changes. For about 35 chalcogenide glasses and films at room temperature, it gave a median of about 0.75 of the measured value, and 0.6 to 1.15 for eight in ten. Most bulk selenides read about 0.7, as did Ge₂Sb₂Te₅, the best-measured film, while one laboratory's films and two Te-rich glasses mostly read high. It followed the changes among bulk Ge–Ga–Se glasses, but among like tellurides it did worse than assuming none. Other temperatures are unchecked, and many such glasses soften or crystallise below 600 K.", "at_300_k_w_per_m_k": 0.124, "along_x_y_and_z_at_300_k_w_per_m_k": [0.114, 0.138, 0.121], "by_temperature_w_per_m_k": {"100 K": 0.118, "150 K": 0.122, "200 K": 0.123, "250 K": 0.124, "300 K": 0.124, "400 K": 0.125, "500 K": 0.125, "600 K": 0.125}}, "run_times": ["r²SCAN+rVV10 relaxation, perturbation theory and Allen–Feldman sums in our DFT code (98 atoms): 1,079 s on 16 vCPUs (AMD EPYC)."]}